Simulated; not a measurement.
{"formula": "Ba3Ta3.75Nb1.25O15", "space_group": "P4/mbm", "property": "random alloy", "of": {"alloy": "Ba3(Ta1-xNbx)5O15", "x": 0.25}, "method": {"name": "r²SCAN on a special quasirandom cell of 92 atoms, at 0 K and without the entropy of mixing", "program": "The DFT code, and icet 4.0 for the arrangement", "known_error": "We have no test on such alloys, and in our tests on eight alloys of two metals, the mixing energy missed the measured or fitted one by 17 meV per atom on average, and by 48 in Cu–Au."}, "notes": ["In our tests two codes' mixing energies differed by up to 1.3 meV per atom, which here would be 0.03 eV in the interaction parameter.", "Neither end member was found to have moments, and the cell was calculated without spin.", "The distances are means over each shared site's 6 nearest atoms.", "Nb is spread evenly over 2 kinds of site, though real atoms may prefer one.", "The formation energy is relative to bcc Ba, bcc Ta, bcc Nb and O₂ molecules."], "structure": {"cell": {"a": 12.641, "c": 3.983}, "sites": [["Ba", "2a", 0, 0, 0], ["Ba", "4g", 0.1692, 0.6692, 0], [{"Ta": 0.75, "Nb": 0.25}, "2c", 0, 0.5, 0.5], [{"Ta": 0.75, "Nb": 0.25}, "8j", 0.0766, 0.2132, 0.5], ["O", "2d", 0, 0.5, 0], ["O", "4h", 0.281, 0.781, 0.5], ["O", "8i", 0.078, 0.2083, 0], ["O", "8j", 0.0068, 0.6564, 0.5], ["O", "8j", 0.0683, 0.8596, 0.5]], "relaxed_in": "r²SCAN", "starting_structure": "one between the relaxed Ba3Ta5O15 and Ba3Nb5O15, both begun in the structure of Ba3Ta5O15, which is a calculated one from the Materials Project"}, "values": {"mixing_energy_meV_per_atom": -2.2, "interaction_parameter_eV_per_shared_site": -0.054, "formation_energy_eV_per_atom": -3.232, "density_g_per_cm3": 7.55, "volume_Å3_per_atom": 13.84, "volume_above_vegards_law_percent": 0.0, "mean_nearest_neighbour_distances_Å": {"Ta–O": 1.99, "Nb–O": 2.0}}, "ground_state": {"method": "r²SCAN", "program": "dft", "energy_above_hull_meV_per_atom": 9}, "notes_on_the_results": {"notes": ["By a learned potential, Ba3Nb5O15 would distort in this structure and gain 1 meV per atom. Its energy and volume leave that out, while the alloy's cell was free to distort, so the mixing energy may be too low, and the departure from Vegard's law may be the distortion's.", "Among measured and predicted phases the hull is of BaTa2O6 (Pbam) and Ba9Nb10O30 (P-1), and lies 11 meV per atom below the end members in this structure, from which the mixing energy is taken.", "The mixing energy takes the end members on the cell's own k-points, and would be −2.3 meV per atom with them on their usual meshes. In our tests on small cells of metals, the k-points left errors of up to 4 meV per atom in the mixing energy.", "The structure is the supercell's average, in Ba3Ta5O15's symmetry, and the atoms lie up to 0.05 Å from its sites. A learned potential took the relaxation's first steps, and DFT finished it."]}, "run_times": {"this_property": ["The learned potential PET-MAD, first guess at the structure, which DFT may not use, 2 runs (46 atoms): 15 to 19 s each on 4 vCPUs (AMD EPYC).", "r²SCAN single point, 5 runs (46 atoms): from 18 s (32 k-points, light settings) to 2.0 min (16 k-points, spin-polarised) on 4 vCPUs, summing to 5.1 min.", "r²SCAN single point, 8 runs (spin-polarised, light settings): from 14 s to 35 s (both of those: 46 atoms, 32 k-points) on 16 vCPUs, summing to 3.0 min.", "r²SCAN relaxation (46 atoms, 90 k-points, 6 steps): 74 s on 4 vCPUs (AMD EPYC 9R45).", "r²SCAN single point with band energies (46 atoms, 80 k-points, bands at 64 k-points): 43 s on 16 vCPUs (AMD EPYC).", "r²SCAN single point with density of states (46 atoms, 32 k-points, 256-point k-mesh for the density of states): 30 s on 16 vCPUs (AMD EPYC).", "r²SCAN+SOC single point with density of states (46 atoms, 32 k-points, 256-point k-mesh for the density of states): 83 s on 16 vCPUs (AMD EPYC).", "r²SCAN single point, 2 runs (46 atoms): 27 s (32 k-points, light settings) and 51 s (16 k-points, spin-polarised) on 4 vCPUs (AMD EPYC).", "r²SCAN single point, 14 runs: from 15 s (46 atoms, 32 k-points, spin-polarised, light settings) to 4.9 min (92 atoms, 84 k-points) on 16 vCPUs (AMD EPYC), summing to 13 min.", "r²SCAN relaxation, 2 runs: 35 s (46 atoms, 90 k-points, 7 steps) and 4.4 min (92 atoms, 40 k-points, 6 steps) on 16 vCPUs (AMD EPYC).", "r²SCAN single point with band energies (46 atoms, 80 k-points, bands at 64 k-points): 40 s on 16 vCPUs (AMD EPYC).", "The learned potential PET-MAD, relaxations of the shaken end members, with the choice of their supercell (92 atoms): 2.7 min on 4 vCPUs (AMD EPYC).", "HSE06 single point with band energies, 2 runs (46 atoms, 32 k-points, bands at 6 k-points): 67 s each on 32 vCPUs (AMD EPYC).", "icet and the learned potential PET-MAD, search for a special quasirandom structure, and its relaxation to start DFT from (92 atoms): 76 s on 4 vCPUs (AMD EPYC).", "Together these used 8.4 vCPU-hours.", "Of these, the runs added for a random alloy's supercell (methods run: a learned potential, r²SCAN, HSE06) used 7.9 vCPU-hours.", "A calculation may also rest on runs that weren't added for it.", "Its runs, timed or not, include those on its pure end members."]}}